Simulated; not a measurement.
{"formula": "CaMg2Al9", "space_group": "R-3m", "property": "relaxed structure and formation energy", "method": {"name": "r²SCAN", "program": "dft", "known_error": "On alloys and other crystals with few anions or none in our tests, it missed measured formation enthalpies by 0.05 eV per atom and volumes by 1.5% on average. Its competing phases and elements may have used any of our builds. Put on one zero, their energies agreed within 0.13 meV per atom in nine of ten, but about one magnetic run in fifty ended in another state."}, "notes": ["A learned potential took the relaxation's first steps, and DFT finished it. No distortion of lower symmetry was looked for, except any that an order of spins or orbitals brings, so the crystal may be unstable against one.", "The hull is built from a list of measured and predicted phases of these elements, in the same method. Most of those were relaxed by a learned potential and then loosely by DFT, which in a few left the potential's cell as it was.", "The states at the Fermi level are averaged over about 0.1 eV.", "A label such as Al1 counts that element's sites, in the structure's order.", "The formation energy is relative to fcc Ca, hcp Mg and fcc Al.", "Our list of phases has no other structure of this formula, so none was compared."], "structure": {"cell": {"a": 5.476, "c": 26.315}, "sites": [["Ca", "3a", 0, 0, 0], ["Mg", "6c", 0, 0, 0.1449], ["Al", "3b", 0, 0, 0.5], ["Al", "6c", 0, 0, 0.3347], ["Al", "18h", 0.1643, 0.8357, 0.2487]], "relaxed_in": "r²SCAN", "before_relaxation": {"source": "a calculated one from the Alexandria database", "space_group": "R-3m", "cell": {"a": 5.443, "c": 27.286}, "sites": [["Ca", "3a", 0, 0, 0], ["Mg", "6c", 0, 0, 0.1441], ["Al", "3b", 0, 0, 0.5], ["Al", "6c", 0, 0, 0.335], ["Al", "18h", 0.165, 0.835, 0.2488]]}}, "values": {"formation_energy_eV_per_atom": -0.068, "energy_above_hull_meV_per_atom": 29, "cohesive_energy_eV_per_atom": 3.22, "band_gap_eV": 0.0, "states_at_fermi_level_per_eV_per_atom": 0.42, "unenhanced_sommerfeld_coefficient_mJ_per_K2_per_mol_of_atoms": 0.99, "density_g_per_cm3": 2.42, "volume_Å3_per_atom": 18.98, "magnetic_order": "none", "dimensions_of_bonding": 3, "is_polar": false, "nearest_neighbours_Å": {"Al–Al": 2.69, "Mg–Al": 3.14, "Ca–Al": 3.16}, "neighbours": {"Ca": "18 Al (6 at 3.16 and 12 at 3.53 Å) and 2 Mg at 3.81 Å", "Mg": "12 Al (3 at 3.14, 6 at 3.16 and 3 at 3.21 Å), 3 Mg at 3.36 Å and 1 Ca at 3.81 Å", "Al1": "6 Al at 2.69 Å and 6 Mg at 3.21 Å [icosahedron]", "Al2": "9 Al (3 at 2.71, 3 at 2.75 and 3 at 3.16 Å) and 3 Ca at 3.16 Å", "Al3": "7 Al at 2.69 to 2.78 Å, 3 Mg (1 at 3.14 and 2 at 3.16 Å) and 2 Ca at 3.53 Å [icosahedron]"}, "lowest_mixture_of_other_formulas": [{"formula": "MgAl2", "space_group": "P6_3/mmc", "share_of_atoms": 0.5, "formation_energy_eV_per_atom": -0.012, "structure_is_from": "the Materials Project"}, {"formula": "CaAl2", "space_group": "Fd-3m", "share_of_atoms": 0.25, "formation_energy_eV_per_atom": -0.363, "structure_is_from": "the Materials Project"}, {"formula": "Al", "share_of_atoms": 0.25}], "energy_above_that_mixture_meV_per_atom": 29}, "notes_on_the_results": {"notes": ["The relaxed crystal is itself among the listed phases, one from Alexandria.", "No moments survive from a start with parallel spins."]}, "run_times": {"relaxation_and_ground_state": ["The learned potential PET-MAD, first guess at the structure, which DFT may not use (12 atoms): 15 s on 4 vCPUs (AMD EPYC).", "r²SCAN single point, 3 runs (12 atoms): from 7 s (196 k-points, light settings) to 12 s (196 k-points, spin-polarised, light settings) on 4 vCPUs (AMD EPYC), summing to 28 s.", "r²SCAN relaxation, 2 runs (12 atoms): 7 s (196 k-points, 5 steps) and 7 s (500 k-points, 3 steps) on 16 vCPUs (AMD EPYC).", "r²SCAN single point with band energies (12 atoms, 196 k-points, bands at 98 k-points): 5 s on 16 vCPUs (AMD EPYC).", "Together these used 7.9 vCPU-minutes."]}}